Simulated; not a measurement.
{"formula": "PbBiO(PO4)", "space_group": "P-1", "property": "band gap", "method": {"name": "HSE06, without phonons or spin–orbit coupling, but for the values that name the coupling", "program": "dft", "known_error": "In our tests on 56 compounds of Tl, Pb or Bi, HSE06 without spin–orbit coupling missed the measured gap by 0.5 eV on average, and was usually too wide."}, "notes": ["HSE06's band edges were sought on its k-mesh, at points where the ground state's bands lie at or near their edges, and where its own levels pointed to a narrower gap. So a place that symmetry doesn't fix is usually taken from those bands, and is only rough.", "The change that spin–orbit coupling makes to the gap is from HSE06 made self-consistent with it.", "In our tests on 16 gaps under 4 eV, HSE06 with the coupling was 0.2 eV narrower than measured on average, and it can be 1 eV narrower in an ionic crystal.", "Coordinates of k are in the reciprocal axes of the conventional cell."], "structure": {"cell": {"a": 5.894, "b": 6.939, "c": 6.992, "alpha": 106.97, "beta": 108.67, "gamma": 102.01}, "sites": [["Pb", "2i", 0.1634, 0.1181, 0.3257], ["Bi", "2i", 0.3863, 0.7293, 0.9464], ["P", "2i", 0.186, 0.6581, 0.3615], ["O", "2i", 0.0211, 0.2384, 0.6394], ["O", "2i", 0.0619, 0.42, 0.2024], ["O", "2i", 0.2604, 0.9941, 0.9619], ["O", "2i", 0.3414, 0.6695, 0.5912], ["O", "2i", 0.3737, 0.781, 0.2907]], "relaxed_in": "r²SCAN", "starting_structure": "a calculated one from the Materials Project"}, "values": {"band_gap_eV": 4.67, "gap_type": "indirect", "valence_top_at": "near k = (0.54, −0.35, 0.11)", "conduction_bottom_at": "zone-boundary point k = (0, 0.5, −0.5)", "least_direct_gap_eV": 4.81, "least_direct_gap_at": "near k = (0.39, 0.33, −0.22)", "band_gap_with_spin_orbit_eV": 4.36, "least_direct_gap_with_spin_orbit_eV": 4.45}, "ground_state": {"method": "r²SCAN", "program": "dft", "energy_above_hull_meV_per_atom": 0, "band_gap_eV": 3.9, "band_gap_with_spin_orbit_eV": 3.59, "magnetic_order": "none"}, "run_times": {"this_property": ["HSE06 single point with band energies, 2 runs (16 atoms): 14 s (18 k-points, bands at 3 k-points) and 27 s (36 k-points, bands at 13 k-points) on 16 vCPUs (AMD EPYC).", "HSE06+SOC single point with band energies (16 atoms, 18 k-points, bands at 3 k-points): 2.0 min on 16 vCPUs (AMD EPYC).", "Together these used 42 vCPU-minutes."]}}